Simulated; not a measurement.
{"formula": "Mo2P", "space_group": "P2_1/m", "property": "Bader charges", "method": {"name": "r²SCAN, with Bader's analysis of the density", "program": "our DFT code", "known_error": "In our tests on over 100 crystals, our DFT code's and VASP's mean charges of an element differed by 0.01 e in the median, and by about 0.3 e at most, in perchlorates, where our DFT code's match a calculation with all the electrons."}, "notes": ["Sites are numbered by element in the order of the structure's list, and are given only where an element's atoms differ by 0.05 e or more.", "A Bader charge is not an oxidation state: in a salt it's usually smaller, and in an alloy it also counts how the atoms share the space.", "Our own script averages the atoms' charges, and gives any maximum of the density on a bond between two like atoms of a non-metal or metalloid to those atoms.", "Electrons between the atoms, as in an electride, count as an atom's unless the density has a maximum there."], "values": {"mean_charges_e": {"Mo": 0.52, "P": -1.03}, "charges_of_unlike_sites_e": {"Mo1": 0.44, "Mo2": 0.59}, "mean_basin_volumes_Å3": {"Mo": 14.8, "P": 14.9}}, "structure": {"cell": {"a": 4.709, "b": 3.173, "c": 6.314, "beta": 109.49}, "sites": [["Mo", "2e", 0.1947, 0.25, 0.4316], ["Mo", "2e", 0.1947, 0.25, 0.9174], ["P", "2e", 0.6106, 0.25, 0.7779]], "relaxed_in": "r²SCAN", "starting_structure": "a calculated one from the Open Quantum Materials Database"}, "ground_state": {"method": "r²SCAN", "program": "our DFT code", "energy_above_hull_meV_per_atom": 12, "magnetic_order": "none"}, "run_times": {"this_property": ["Our DFT code, r²SCAN single point with Bader charges (6 atoms, 972 k-points): 26 s on 4 vCPUs (AMD EPYC)."]}}